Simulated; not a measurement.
{"material": "amorphous ZrSiO₄", "defect": "Ti in place of Zr", "method": "These results are calculated by density functional theory, in the hybrid HSE06 unless a key names another functional. The film is modelled by 6 periodic cells, with no surface, which were chosen from 8 for a low energy, a wide gap and few dangling bonds. First the learned potential PET-MAD-S 1.6 quenched them from the melt at about 70 K/ps, with springs to keep hot anions from pairing. r²SCAN then aged each by keeping whichever of over 100 local disturbances lowered it, and r²SCAN+rVV10 relaxed it to zero stress. Plain r²SCAN then relaxed its atoms once more. Each site is a random Zr atom of a cell. The film only relaxes about the defect, and isn't melted or annealed with it, so an impurity that was there during growth may be bonded otherwise. Our plane-wave PAW DFT code relaxed each charge at fixed volume and spin, first in r²SCAN (500 eV) from distorted starts and from the neighbouring charges' structures, and then in HSE06 (450 eV) from the best of those, at Γ. Spin–orbit coupling and zero-point motion are left out. Charged cells have Kumagai and Oba's correction, and vertical levels that of Gake et al., both in our own code, with the film's dielectric constants from perturbation theory in r²SCAN, at Γ in one to three of its cells.", "known_error": "In our tests, mostly on vacancies, H and main-group guests in oxides and nitrides, a site's thermodynamic level in HSE06 moved by 0.05 eV in VASP at the same structures (root mean square), by 0.2 in a cell four times as large, and by 0.2 with 60% more starts, which moved a mean of six sites by 0.1. Most hardly moved, and a few by 1 eV or more. Those starts moved HSE06's vertical levels by 0.4 eV, and formation energies in both HSE06 and r²SCAN by 0.2, apart from two sites in Si₃N₄. Where we compared them, HSE06's gaps of such cells lay from about 1.5 eV under measured ones (SiO₂ and AlN) to about 1 over (Nb₂O₅), so whether a level near an edge is in a real film's gap isn't settled.", "check_against_measurements": "In HSE06, eleven vertical levels in amorphous oxides were 0.9 eV from measured absorption, photoemission and detrapping energies (root mean square), which misses our bar of 0.6, though an absorption also has the attraction that these leave out. The error in a change was 1.2 eV, against 2.1 for predicting none. HSE06's thermodynamic levels in two silicate glasses failed against redox potentials in melts: under 80% of pairs were in order, and changes were worse than predicting none. A melt compensates each charge and these cells don't, and the errors follow the defect's charge, by about 1 eV for each unit.", "definitions": "A level is the Fermi level at which two relaxed charges are equal in energy, whatever barrier lies between them. A vertical level keeps the atoms of its first charge, and has no attraction between electron and hole. Each method's edges are its own highest filled and lowest empty levels of the same cell with nothing added. They can be tail states, and they and the film's own traps can lie on the miscoordinated atoms that a fast quench leaves. U is the level at which a charge gains an electron less that at which it loses one. It is given only at sites where every carrier is on or beside the defect, and the spin on the Ti changes in both steps with no bond between anions made or broken, so its mean needn't be the difference of the mean levels. A carrier counts as spread if under about half of it lies in a sphere of 15 atoms' volume. So small a cell can't hold a shallow, hydrogen-like state. A state with no unpaired electron is spin-restricted. Each method has its own state of each charge, which is the lowest that it found, except that one with a spread carrier has to be 0.7 eV lower to count, and one with a carrier trapped elsewhere 0.5 eV. Charges that weren't tried can be lower, as the film itself can trap further carriers. A bond is any contact within 0.45 Å of the covalent radii's sum that no third atom bridges at over 80°. Formation energies have the Fermi level at the method's own valence edge, and exchange atoms with ω-Ti and ω-Zr. They leave out what the glass itself gained, where undoing the defect shows a gain. If the Ti held all the change, its formal valence would be the charge plus 4. An atom's spin or share is that in its Voronoi cell.", "charges_tried": ["+1", "0", "−1", "−2"], "site": "6 of 6", "place_angstrom": [2.65, 11.39, 4.5], "bonds_of_the_Zr_that_was_there_in_r2scan": "O at 1.93, O at 2.05, O at 2.12, O at 2.20, O at 2.28, O at 2.30 Å", "the_host_cells_atoms_by_number_of_bonds_in_r2scan": {"O": {"2": 35, "3": 34, "4": 3}, "Si": {"4": 18}, "Zr": {"5": 2, "6": 10, "7": 6}}, "structure_before_relaxing_made_from_the_r2scan_host": {"lattice_angstrom": [[11.493, 0.127, -0.229], [0.129, 11.53, 0.532], [-0.223, 0.533, 11.874]], "positions_angstrom": {"O1": [0.69, 11.19, 5.48], "O2": [3.76, 3.92, 1.26], "O3": [10.2, 10.14, 3.83], "O4": [6.95, 8.45, 7.84], "O5": [6.27, 6.02, 8.61], "O6": [3.19, 11.39, 8.85], "O7": [3.93, 5.15, 7.48], "O8": [8.71, 8.94, 1.39], "O9": [8.44, 11.08, 5.5], "O10": [2.68, 10.1, 6.4], "O11": [10.08, 3.16, 7.82], "O12": [5.23, 7.72, 4.8], "O13": [10.98, 7.57, 9.25], "O14": [10.46, 5.07, 10.06], "O15": [11.54, 8.64, 5.4], "O16": [4.95, 1.86, 7.53], "O17": [3.82, 9.1, 10.24], "O18": [7.54, 11.36, 7.92], "O19": [10.24, 3.72, 0.63], "O20": [3.02, 7.05, 5.9], "O21": [3.48, 1.28, 5.2], "O22": [6.88, 4.84, 4.14], "O23": [6.75, 7.47, 2.42], "O24": [1.28, 9.05, 11.17], "O25": [6.57, 9.98, 9.75], "O26": [8.97, 4.36, 5.8], "O27": [11.13, 8.78, 13.45], "O28": [5.29, 3.03, 3.14], "O29": [2.55, 6.64, 0.9], "O30": [4.29, 5.33, 4.16], "O31": [8.18, 4.93, 10.75], "O32": [4.55, 6.66, 10.72], "O33": [1.39, 9.73, 3.57], "O34": [9.21, 3.63, 3.26], "O35": [4.28, 10.37, 4.34], "O36": [6.21, 10.03, 1.52], "O37": [0.1, 1.9, 9.8], "O38": [2.37, 0.59, 2.05], "O39": [9.17, 9.41, 8.63], "O40": [11.55, 9.71, 7.76], "O41": [2.96, 7.49, 3.36], "O42": [4.43, 7.83, 7.79], "O43": [8.82, 8.46, 5.57], "O44": [0.95, 11.07, 9.72], "O45": [5.23, 10.45, 7.42], "O46": [7.61, 9.39, 3.67], "O47": [5.19, 3.4, 5.66], "O48": [7.07, 6.38, 6.16], "O49": [8.57, 1.82, 6.14], "O50": [11.35, 6.31, 6.96], "O51": [7.18, 7.32, 10.57], "O52": [2.22, 6.84, 8.62], "O53": [2.78, 11.99, 0.08], "O54": [0.15, 0.36, 0.32], "O55": [9.56, 6.41, 0.81], "O56": [5.38, 3.83, 9.91], "O57": [4.55, 0.02, 10.54], "O58": [10.07, 11.45, 10.59], "O59": [1.4, 2.62, 0.62], "O60": [7.43, 3.57, 7.74], "O61": [6.29, 3.94, 0.83], "O62": [5.07, 1.53, 1.05], "O63": [3.18, 9.65, 1.08], "O64": [9.4, 2.46, 10.74], "O65": [1.08, 3.78, 8.33], "O66": [8.83, 6.71, 8.18], "O67": [0.55, 1.43, 7.18], "O68": [9.76, 8.74, 11.14], "O69": [8.99, 6.11, 3.79], "O70": [1.56, 5.66, 10.85], "O71": [0.67, 4.98, 2.42], "O72": [6.17, 1.0, 5.34], "Si73": [4.84, 1.78, 5.86], "Si74": [0.12, 2.5, 8.3], "Si75": [5.39, 4.18, 4.24], "Si76": [7.24, 8.97, 2.07], "Si77": [8.52, 4.61, 4.3], "Si78": [9.54, 4.05, 10.99], "Si79": [10.55, 1.3, 10.58], "Si80": [7.65, 9.83, 8.53], "Si81": [5.1, 3.08, 1.51], "Si82": [3.36, 6.64, 7.47], "Si83": [7.32, 6.81, 7.65], "Si84": [8.76, 3.23, 6.93], "Si85": [0.22, 9.81, 4.7], "Si86": [9.93, 8.02, 0.87], "Si87": [7.61, 0.58, 5.95], "Si88": [3.86, 6.85, 4.49], "Si89": [8.87, 9.81, 4.64], "Si90": [1.6, 1.04, 0.66], "Zr91": [10.99, 9.79, 9.79], "Zr92": [1.9, 8.35, 1.93], "Zr93": [1.38, 11.11, 7.67], "Zr94": [9.2, 6.89, 10.25], "Zr95": [5.49, 4.02, 8.0], "Zr96": [1.93, 4.5, 0.93], "Zr97": [0.52, 5.55, 8.96], "Zr98": [2.58, 10.75, 10.82], "Zr99": [4.62, 11.22, 1.19], "Zr100": [10.51, 8.03, 7.04], "Zr101": [10.24, 4.96, 2.11], "Zr102": [5.49, 8.12, 9.6], "Zr103": [6.39, 4.79, -0.94], "Zr104": [2.58, 7.43, 10.82], "Zr105": [4.42, 9.31, 6.1], "Zr106": [7.33, 7.28, 4.37], "Zr107": [5.13, 11.56, 9.09], "Ti108": [2.65, 11.39, 4.5]}}, "gap_in_hse06_ev": 5.68, "gap_in_r2scan_ev": 4.44, "levels": [{"charges": "+1/0", "above_valence_edge_in_hse06_ev": 0.78, "below_conduction_edge_in_hse06_ev": 4.9, "above_valence_edge_in_r2scan_ev": 0.08, "notes_on_hse06": ["Here the spin changes on the atoms beside the Ti, and hardly on the Ti itself."]}, {"charges": "0/−1", "above_valence_edge_in_hse06_ev": 4.21, "below_conduction_edge_in_hse06_ev": 1.47, "above_valence_edge_in_r2scan_ev": 3.66}, {"charges": "−1/−2", "above_valence_edge_in_hse06_ev": 5.28, "below_conduction_edge_in_hse06_ev": 0.4, "above_valence_edge_in_r2scan_ev": 4.39, "notes_on_hse06": ["Here a carrier lies mainly on the film's atoms beyond the defect's first neighbours at charge −2, in a trap that the film has anyway or that the defect made."]}], "vertical_levels": [{"from_charge": "+1", "to_charge": "0", "above_valence_edge_in_hse06_ev": 2.63, "below_conduction_edge_in_hse06_ev": 3.05}, {"from_charge": "0", "to_charge": "−1", "above_valence_edge_in_hse06_ev": 5.67, "below_conduction_edge_in_hse06_ev": 0.01}, {"from_charge": "−1", "to_charge": "0", "above_valence_edge_in_hse06_ev": 2.83, "below_conduction_edge_in_hse06_ev": 2.84}], "states_in_hse06": [{"charge": "+1", "unpaired_electrons": 1, "carriers": "on or beside the defect", "lowest_of_the_charges_tried_at_fermi_levels": "below 0.78 eV", "formation_energy_in_r2scan_ev": 1.38, "correction_included_in_hse06_ev": 0.06, "bonds_of_the_added_Ti": "O at 1.73, O at 1.84, O at 1.96, O at 2.19, O at 2.20, O at 2.30 Å", "atoms_with_most_spin": [{"atom": "O1", "spin": 0.64, "from_the_added_atom_angstrom": 2.2, "bonds": "Si at 1.74, Ti at 2.19, Zr at 2.36 Å"}, {"atom": "O10", "spin": 0.35, "from_the_added_atom_angstrom": 2.2, "bonds": "Zr at 2.01, Zr at 2.13, Ti at 2.20 Å"}], "other_minima": [{"uncorrected_energy_over_this_in_hse06_ev": -0.06, "unpaired_electrons": 1, "carriers": "some trapped elsewhere in the film"}, {"uncorrected_energy_over_this_in_hse06_ev": 0.25, "unpaired_electrons": 1}], "unpaired_electrons_tried_in_either_method": [1], "starts": {"HSE06": 4, "r²SCAN": 9}, "largest_force_ev_per_angstrom": 0.021, "relaxed_positions_of_atoms_that_moved_over_0.15_angstrom": {"O1": [0.83, 11.14, 5.49], "O10": [2.52, 10.23, 6.28], "O11": [9.98, 3.09, 7.91], "O21": [3.47, 1.22, 5.05], "O38": [2.22, 0.61, 2.27], "O45": [5.1, 10.41, 7.31], "O53": [2.78, 11.9, 0.25], "Si85": [0.33, 9.69, 4.67], "Zr99": [4.74, 11.19, 1.1], "Zr105": [4.27, 9.27, 6.06]}}, {"charge": "0", "unpaired_electrons": 0, "lowest_of_the_charges_tried_at_fermi_levels": "above 0.78 eV and below 4.21 eV", "formation_energy_in_r2scan_ev": 1.46, "bonds_of_the_added_Ti": "O at 1.74, O at 1.83, O at 1.96, O at 2.00, O at 2.27 Å", "unpaired_electrons_tried_in_either_method": [0], "starts": {"HSE06": 1, "r²SCAN": 10}, "largest_force_ev_per_angstrom": 0.044, "relaxed_positions_of_atoms_that_moved_over_0.15_angstrom": {"O1": [0.95, 11.17, 5.44], "O3": [10.29, 10.24, 3.9], "O10": [2.57, 9.74, 6.82], "O11": [10.0, 3.02, 7.84], "O35": [3.94, 10.39, 4.44], "O38": [2.23, 0.67, 2.21], "O40": [11.42, 9.81, 7.77], "Zr105": [4.25, 9.26, 6.18]}}, {"charge": "−1", "unpaired_electrons": 1, "carriers": "on or beside the defect", "lowest_of_the_charges_tried_at_fermi_levels": "above 4.21 eV and below 5.28 eV", "formation_energy_in_r2scan_ev": 5.12, "correction_included_in_hse06_ev": 0.23, "bonds_of_the_added_Ti": "O at 1.82, O at 2.11, O at 2.14, O at 2.15, O at 2.24, O at 2.38 Å", "atoms_with_most_spin": [{"atom": "Ti108", "spin": 0.92}], "unpaired_electrons_tried_in_either_method": [1], "starts": {"HSE06": 2, "r²SCAN": 9}, "largest_force_ev_per_angstrom": 0.018, "relaxed_positions_of_atoms_that_moved_over_0.15_angstrom": {"O10": [2.66, 9.96, 6.53], "O21": [3.43, 1.17, 5.3], "O38": [2.51, 0.45, 2.0]}}, {"charge": "−2", "unpaired_electrons": 2, "carriers": "some trapped elsewhere in the film", "lowest_of_the_charges_tried_at_fermi_levels": "above 5.28 eV", "formation_energy_in_r2scan_ev": 9.51, "correction_included_in_hse06_ev": 0.68, "bonds_of_the_added_Ti": "O at 1.82, O at 2.13, O at 2.13, O at 2.15, O at 2.23, O at 2.30 Å", "atoms_with_most_spin": [{"atom": "Ti108", "spin": 0.92}, {"atom": "Zr106", "spin": 0.55, "from_the_added_atom_angstrom": 5.8, "bonds": "O at 2.03, O at 2.06, O at 2.18, O at 2.27, O at 2.31, O at 2.43, O at 2.64 Å"}, {"atom": "Zr105", "spin": 0.12, "from_the_added_atom_angstrom": 3.0, "bonds": "O at 1.92, O at 1.97, O at 2.02, O at 2.15, O at 2.30 Å"}], "other_minima": [{"uncorrected_energy_over_this_in_hse06_ev": 0.61, "unpaired_electrons": 2, "carriers": "on or beside the defect"}, {"uncorrected_energy_over_this_in_hse06_ev": 0.98, "unpaired_electrons": 0, "carriers": "on or beside the defect"}], "unpaired_electrons_tried_in_either_method": [0, 2], "starts": {"HSE06": 3, "r²SCAN": 15}, "largest_force_ev_per_angstrom": 0.023, "relaxed_positions_of_atoms_that_moved_over_0.15_angstrom": {"O12": [4.98, 7.61, 4.86], "O20": [2.82, 6.74, 5.95], "O21": [3.45, 1.17, 5.31], "O23": [6.61, 7.64, 2.44], "O36": [6.19, 10.2, 1.6], "O38": [2.51, 0.47, 2.0], "O41": [2.75, 7.34, 3.42], "O45": [5.26, 10.34, 7.6], "O46": [7.73, 9.47, 3.62], "Si88": [3.65, 6.71, 4.55], "Zr99": [4.5, 11.27, 1.28], "Zr106": [7.11, 7.43, 4.42], "Ti108": [2.71, 11.24, 4.53]}}]}